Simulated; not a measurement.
{"formula": "Na5Sm4Si4O16F", "space_group": "I-4", "property": "band gap", "method": {"name": "HSE06, without phonons or spin–orbit coupling", "program": "our DFT code"}, "notes": ["HSE06's band edges were sought on its k-mesh, at points where the ground state's bands lie at or near their edges, and where its own levels pointed to a narrower gap. So a place that symmetry doesn't fix is usually taken from those bands, and is only rough.", "Real 4f levels can lie within the gap, and absorb light below it.", "Coordinates of k are in the reciprocal axes of the conventional cell.", "The remaining notes are on the crystal's structure and ground state.", "Sm is calculated as trivalent, with its 4f electrons held in the core, so their moment and levels are left out. Its PAW file is pslibrary's, regenerated with an added f projector that was set by agreement with VASP.", "Sm's empty 4f level may really lie below the conduction band, and narrow the gap."], "values": {"band_gap_eV": 6.46, "gap_type": "indirect", "valence_top_at": "near k = (0, 0, 0.17)", "conduction_bottom_at": "Γ", "least_direct_gap_eV": 6.51, "least_direct_gap_at": "Γ"}, "structure": {"cell": {"a": 11.768, "c": 5.455}, "sites": [["Na", "2a", 0, 0, 0], ["Na", "8g", 0.0889, 0.3944, 0.4866], ["Sm", "8g", 0.1164, 0.8167, 0.4773], ["Si", "8g", 0.1026, 0.2474, 0.9898], ["O", "8g", 0.035, 0.2116, 0.7413], ["O", "8g", 0.0477, 0.1849, 0.2273], ["O", "8g", 0.1075, 0.3851, 0.0239], ["O", "8g", 0.2026, 0.7671, 0.0591], ["F", "2b", 0, 0, 0.5]], "relaxed_in": "r²SCAN", "starting_structure": "a calculated one from the Materials Project"}, "ground_state": {"method": "r²SCAN", "program": "our DFT code", "energy_above_hull_meV_per_atom": 0, "band_gap_eV": 5.48, "magnetic_order_without_4f_moments": "none"}, "notes_on_the_results": {"notes": ["At their nearest, the two edges' k-points lie 0.20 Å⁻¹ apart."], "on_the_method": {"known_error": "In our tests on 19 crystals other than halides to which it gave over 6 eV, HSE06 missed the measured gap, mostly an edge of absorption, by 0.65 eV on average, and was usually too narrow."}}, "run_times": {"this_property": ["Our DFT code, HSE06 single point with band energies (30 atoms, 24 k-points, bands at 2 k-points): 2.1 min on 16 vCPUs (AMD EPYC)."]}}